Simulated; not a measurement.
{"formula": "Sr6Bi3O2", "space_group": "I4/mmm", "property": "shifts of the vibrations at Γ with pressure", "method": {"name": "harmonic modes at Γ, from force constants by displacements in r²SCAN+rVV10, in cells with 2% less and more volume, with the shape and atoms relaxed", "program": "The DFT code, with our own scripts for the modes and their slopes", "known_error": "In our only test on a metal, Sb, the slope was nearly twice the measured one, while in 14 insulators without moments, half of 62 measured slopes, all under 10 cm⁻¹ per GPa, were met within 0.4."}, "notes": ["A Grüneisen parameter is −d ln ν/d ln V, and a slope is that times the frequency over the bulk modulus, both at zero pressure and 0 K.", "Under 50 cm⁻¹ neither a Grüneisen parameter nor a slope counts as a value, since a small error in the forces can change them much.", "In our tests, two codes' Grüneisen parameters differed by up to 0.15 for lines above 170 cm⁻¹, and mostly by up to 0.4 for those from 90 to 150, and none under 90 was compared. For a line near 90 cm⁻¹ that pressure softens fast, they were −5.9 and −4.4.", "In our tests on 20 non-magnetic metals in r²SCAN, 1.5 times the k-points along each axis changed the highest line's Grüneisen parameter by 3% or less in 18, and by 10 and 14% in the other two.", "The k-points can move a metal's low modes far: in our tests a denser mesh raised one by half in one metal, and made a large imaginary one real in another.", "The vibrations are calculated without spin–orbit coupling, which can shift them with such heavy atoms."], "caution": "Some of these results are doubtful; see the notes after them.", "values": {"highest_mode_slope_cm-1_per_GPa": 3.2, "highest_mode_gruneisen_parameter": 0.4, "least_gruneisen_parameter_of_modes_from_50_cm-1": 0.4, "modes": [{"frequency_cm-1": 34, "symmetry": "Eg", "allowed_in": "Raman", "gruneisen_parameter": null, "slope_cm-1_per_GPa": null, "kinetic_energy_and_motion": "Bi 58%, Sr 39%"}, {"frequency_cm-1": 56, "symmetry": "Eu", "allowed_in": "infrared", "gruneisen_parameter": 1.0, "slope_cm-1_per_GPa": 1.3, "kinetic_energy_and_motion": "Bi 84%, Sr 16%"}, {"frequency_cm-1": 69, "symmetry": "A1g", "allowed_in": "Raman", "gruneisen_parameter": 2.5, "slope_cm-1_per_GPa": 4.1, "kinetic_energy_and_motion": "Bi 69%, Sr 30%"}, {"frequency_cm-1": 83, "symmetry": "A2u", "allowed_in": "infrared", "gruneisen_parameter": 1.4, "slope_cm-1_per_GPa": 2.7, "kinetic_energy_and_motion": "Bi 90%"}, {"frequency_cm-1": 84, "symmetry": "Eg", "allowed_in": "Raman", "gruneisen_parameter": 1.4, "slope_cm-1_per_GPa": 2.9, "kinetic_energy_and_motion": "Sr 69%, Bi 29%"}, {"frequency_cm-1": 84, "symmetry": "A1g", "allowed_in": "Raman", "gruneisen_parameter": 1.5, "slope_cm-1_per_GPa": 3.1, "kinetic_energy_and_motion": "Sr 66%, Bi 30%"}, {"frequency_cm-1": 86, "symmetry": "B2u", "allowed_in": "neither Raman nor infrared", "gruneisen_parameter": 1.2, "slope_cm-1_per_GPa": 2.5, "kinetic_energy_and_motion": "Sr 100%"}, {"frequency_cm-1": 90, "symmetry": "Eu", "allowed_in": "infrared", "gruneisen_parameter": 1.4, "slope_cm-1_per_GPa": 3.1, "kinetic_energy_and_motion": "Sr 54%, Bi 45%"}, {"frequency_cm-1": 95, "symmetry": "B1g", "allowed_in": "Raman", "gruneisen_parameter": 1.4, "slope_cm-1_per_GPa": 3.3, "kinetic_energy_and_motion": "Sr 100%"}, {"frequency_cm-1": 99, "symmetry": "Eu", "allowed_in": "infrared", "gruneisen_parameter": 1.3, "slope_cm-1_per_GPa": 3.2, "kinetic_energy_and_motion": "Sr 84%, Bi 16%"}, {"frequency_cm-1": 102, "symmetry": "Eg", "allowed_in": "Raman", "gruneisen_parameter": 1.6, "slope_cm-1_per_GPa": 3.9, "kinetic_energy_and_motion": "Sr 88%"}, {"frequency_cm-1": 110, "symmetry": "A2u", "allowed_in": "infrared", "gruneisen_parameter": 1.9, "slope_cm-1_per_GPa": 5.2, "kinetic_energy_and_motion": "Bi 49%, Sr 48%"}, {"frequency_cm-1": 148, "symmetry": "A2u", "allowed_in": "infrared", "gruneisen_parameter": 1.1, "slope_cm-1_per_GPa": 4.0, "kinetic_energy_and_motion": "Sr 92%"}, {"frequency_cm-1": 148, "symmetry": "A1g", "allowed_in": "Raman", "gruneisen_parameter": 1.2, "slope_cm-1_per_GPa": 4.2, "kinetic_energy_and_motion": "Sr 98%"}, {"frequency_cm-1": 155, "symmetry": "Eg", "allowed_in": "Raman", "gruneisen_parameter": 1.1, "slope_cm-1_per_GPa": 4.0, "kinetic_energy_and_motion": "Sr 99%"}, {"frequency_cm-1": 157, "symmetry": "Eu", "allowed_in": "infrared", "gruneisen_parameter": 1.1, "slope_cm-1_per_GPa": 4.2, "kinetic_energy_and_motion": "Sr 97%"}, {"frequency_cm-1": 241, "symmetry": "Eg", "allowed_in": "Raman", "gruneisen_parameter": 2.39, "slope_cm-1_per_GPa": 13.8, "kinetic_energy_and_motion": "O 96%; stretches Sr–O"}, {"frequency_cm-1": 241, "symmetry": "Eu", "allowed_in": "infrared", "gruneisen_parameter": 2.39, "slope_cm-1_per_GPa": 13.9, "kinetic_energy_and_motion": "O 95%; stretches Sr–O"}, {"frequency_cm-1": 322, "symmetry": "A2u", "allowed_in": "infrared", "gruneisen_parameter": 0.4, "slope_cm-1_per_GPa": 3.1, "kinetic_energy_and_motion": "O 94%; stretches Sr–O"}, {"frequency_cm-1": 326, "symmetry": "A1g", "allowed_in": "Raman", "gruneisen_parameter": 0.4, "slope_cm-1_per_GPa": 3.2, "kinetic_energy_and_motion": "O 94%; stretches Sr–O"}], "bulk_modulus_GPa": 42, "percent_change_of_axes_for_1_percent_of_volume": {"a": 0.33, "c": 0.33}}, "structure": {"cell": {"a": 5.002, "c": 26.972}, "sites": [["Sr", "4e", 0, 0, 0.3065], ["Sr", "8g", 0, 0.5, 0.0858], ["Bi", "2a", 0, 0, 0], ["Bi", "4e", 0, 0, 0.1779], ["O", "4e", 0, 0, 0.3964]], "relaxed_in": "r²SCAN+rVV10", "starting_structure": "a calculated one from the Alexandria database"}, "ground_state": {"method": "r²SCAN+rVV10", "program": "dft", "energy_above_hull_meV_per_atom": 71, "magnetic_order": "none"}, "notes_on_the_results": {"notes": ["If it's really a metal, free electrons largely hide the infrared lines.", "A separate calculation of its harmonic spectrum, by frozen waves, found no imaginary mode at its own wavevectors.", "The remaining notes are on the crystal's structure and ground state.", "Spin–orbit coupling takes the ground state's density of states at the Fermi level from 0.47 to 0.33 per eV per atom."]}, "run_times": {"this_property": ["r²SCAN+rVV10 relaxation in a fixed cell, 5 runs (11 atoms, 256 k-points): from 13 s (2 steps) to 39 s (4 steps) on 16 vCPUs (Intel Xeon), summing to 2.0 min.", "r²SCAN+rVV10 finite-difference Γ-point phonons with their ground state, 3 runs (11 atoms, 256 k-points): 9.8 to 16 min each on 16 vCPUs (Intel Xeon), summing to 38 min.", "Together these used 11 vCPU-hours."]}}